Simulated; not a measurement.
{"formula": "Ga3Sn", "space_group": "Fm-3m", "property": "plasma frequency and Fermi velocity", "method": {"name": "r²SCAN", "program": "The DFT code and BoltzTraP2 26.3.1", "known_error": "In our tests on 28 metals, its plasma frequencies missed the measured ones by 13% in the median and were mostly too high, most of all in the magnets Fe and FeSn, at 1.7 and 2.6 times the measured."}, "notes": ["BoltzTraP2 interpolated the bands from 1330 irreducible k-points. The sums over the Fermi surface are at 300 K, without spin–orbit coupling. The plasma frequency is Drude's, unscreened. All electrons are taken to have one mean free path λ, which isn't calculated. Correlations that make electrons heavier are left out.", "The remaining notes are on the crystal's structure and ground state.", "r²SCAN puts grey tin, the reference for Sn, about 0.1 eV per atom too far below white tin, the metal (against the real difference in Mehl et al., arXiv:2010.07168). So a metal's formation energy can be about 0.1 eV too high for each Sn atom, as our fit to measured intermetallics also finds, with a wide scatter. That changes its energy above the hull only where elemental Sn is a competing phase."], "values": {"plasma_frequency_eV": 11.2, "rms_fermi_velocity_1e5_m_per_s": 15.2, "resistivity_times_mean_free_path_1e-16_ohm_m2": 6.18}, "structure": {"cell": {"a": 6.92}, "sites": [["Ga", "4a", 0, 0, 0], ["Ga", "8c", 0.25, 0.25, 0.25], ["Sn", "4b", 0.5, 0.5, 0.5]], "relaxed_in": "r²SCAN", "starting_structure": "a calculated one from the Alexandria database"}, "ground_state": {"method": "r²SCAN", "program": "dft", "energy_above_hull_meV_per_atom": 220, "magnetic_order": "none"}, "notes_on_the_results": {"notes": ["On their own k-mesh, these sums have 0.43 states per eV and atom at the Fermi level.", "The remaining notes are on the crystal's structure and ground state.", "Another structure of this formula, one from the Materials Project in space group I4/mmm, lies 21 meV per atom below the crystal."]}, "run_times": {"this_property": ["r²SCAN single point with band energies, 8 runs (4 atoms, 8×8×8 k-mesh): from 7 s (bands at 45 k-points) to 18 s (bands at 320 k-points) on 4 vCPUs (Intel Xeon), summing to 1.8 min.", "r²SCAN single point with band energies (4 atoms, 8×8×8 k-mesh, bands at 1,330 k-points): 14 s on 16 vCPUs (Intel Xeon).", "BoltzTraP2, band interpolation and Boltzmann transport, 5 runs (4 atoms): from 7 s (5 bands, 104 irreducible k-points) to 26 s (5 bands, 1,330 irreducible k-points) on 4 vCPUs (AMD EPYC), summing to 61 s.", "Together these used 15 vCPU-minutes."]}}